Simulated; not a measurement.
{"formula": "Sr2AuNpS5", "space_group": "Cmc2_1", "property": "orbital make-up of the electronic states", "method": {"name": "r²SCAN, with Löwdin's projections of the states", "program": "our DFT code", "known_error": "In our tests on 61 crystals, our DFT code and VASP agreed within 0.05 eV on a centre and 1 point on a share nine times in ten, but another choice of orbitals often changes a share by 10 to 60% of itself, and typically moves a centre by 0.1 eV, or by 0.3 for an early metal's d and 0.7 for a metal's p."}, "notes": ["Our DFT code projects the states on free atoms' orbitals, made orthogonal by Löwdin's method, and our own script averages over energy, so counts and shares are approximate.", "A shell's centre is the mean energy of the middle 80% of its filled states, over all its element's atoms, and its marks are the means around their 10% and 90% points. Its count includes its share of the bonds, so a formally empty shell has one too.", "Energies are from the Fermi level, and states are counted down to −12 eV, or −17 for Np 6d and S 3p. A shell may have gaps between its marks, so its centre is a mean and needn't be a level. Weight in a distant band can pull a mark far out, and the centre too.", "In reality the 5f states of Np are much changed by spin–orbit coupling and by correlation, which are left out, so their figures are only a rough guide.", "Densities of states are of both spins, and are converged to about 5%, except beside narrow peaks and in dips. Those at the Fermi level are averaged over about 0.1 eV, so beside a steep edge they take in its tail.", "The rest of the states lies in shells that aren't named, such as most elements' outer s, or in no orbital, as between the atoms. Most metals' empty p shells aren't projected on, so their neighbours' counts and shares take in part of that weight.", "The empty d shell of Sr is projected on for the shares, and not for the counts.", "The d shells of Sr and Np are wide enough to take in part of the neighbours' states, so their weight in the filled states and at the Fermi level can be too high.", "These states are calculated without spin–orbit coupling, which would split Au 5d.", "The remaining notes are on the crystal's structure and ground state.", "A partly filled 5f shell has several states in r²SCAN, and a calculation can end in one that is up to 0.1 eV per atom above the lowest, with another gap and another ranking of the magnetic orders.", "The ground state's moments on neptunium are the spins alone, without the orbital moments that spin–orbit coupling brings. The real moments on neptunium, and their order, may be quite different, or they may vanish.", "r²SCAN puts the filled 5f levels of neptunium too high and the empty ones too low, which can close a gap.", "r²SCAN can give a metal moments that are too large, or that the real one lacks, and can choose the wrong order."], "caution": "The crystal's structure or ground state is in some doubt; see the notes after the results.", "structure": {"cell": {"a": 3.962, "b": 17.618, "c": 12.456}, "sites": [["Sr", "4a", 0, 0.1175, 0], ["Sr", "4a", 0, 0.1255, 0.3643], ["Au", "4a", 0, 0.4635, 0.239], ["Np", "4a", 0, 0.1991, 0.6753], ["S", "4a", 0, 0.0461, 0.6325], ["S", "4a", 0, 0.2951, 0.0272], ["S", "4a", 0, 0.3016, 0.3255], ["S", "4a", 0, 0.3493, 0.6795], ["S", "4a", 0, 0.498, 0.9199]], "relaxed_in": "r²SCAN", "starting_structure": "a calculated one from the Alexandria database"}, "values": {"filled_shells": {"Au 5d": {"electrons_per_atom": 9.4, "centre_eV": -3.96, "lower_mark_eV": -5.5, "upper_mark_eV": -1.3}, "Np 6d": {"electrons_per_atom": 2.3, "centre_eV": null, "lower_mark_eV": null, "upper_mark_eV": -1.6}, "Np 5f": {"electrons_per_atom": 3.9, "centre_eV": -0.91, "lower_mark_eV": -2.2, "upper_mark_eV": -0.3}, "S 3p": {"electrons_per_atom": 4.8, "centre_eV": -2.29, "lower_mark_eV": -4.5, "upper_mark_eV": -0.8}}, "states_at_the_fermi_level_per_eV_per_atom": 0.23, "mean_states_per_eV_per_atom_in_ranges_from_the_fermi_level": {"−1.5 to 0 eV": 0.88, "−0.3 to 0 eV": 0.36, "0 to 0.3 eV": 0.21, "0 to 1.5 eV": 0.27}, "shares_at_the_fermi_level_percent": {"S 3p": 60, "Au 5d": 19, "Np 5f": 10, "Sr 4d": 3, "Np 6d": 2, "the rest": 5}, "states_at_the_fermi_level_per_eV_per_atom_of_its_element": {"Sr 4d": 0.032, "Au 5d": 0.41, "Np 6d": 0.04, "Np 5f": 0.22, "S 3p": 0.25}}, "ground_state": {"method": "r²SCAN", "program": "our DFT code", "energy_above_hull_meV_per_atom": 77, "magnetic_order": "antiferromagnetic", "kind_of_order_is_decided_in_this_method": false}, "notes_on_the_results": {"notes": ["Part of Np 6d lies far down, among the s bands, which pull its lower mark down to −12.2 eV, and can pull its centre too, which comes out at −4.44 eV, so neither is given as a value.", "Within 1.5 eV of the Fermi level the density of states, per eV and atom and averaged over about 0.1 eV, is highest (1.43) at −1.45 eV. Within 1.5 eV of the Fermi level it is lowest (0.028) at +0.85 eV.", "The remaining notes are on the crystal's structure and ground state.", "The magnetic order is undecided, since the states that were compared may fill their orbitals differently.", "Spin–orbit coupling takes the ground state's density of states at the Fermi level from 0.23 to 0.34 per eV per atom."]}, "run_times": {"this_property": ["Our DFT code, r²SCAN single point with density of states, 2 runs (18 atoms, 243 k-points, 1,734-point k-mesh for the density of states, spin-polarised): 23 to 25 min each on 32 vCPUs (Intel Xeon).", "Of these, the runs added for the analysis of the shells (methods run: r²SCAN) used 12 vCPU-hours.", "Of these, the runs added for the analysis of the Fermi level (methods run: r²SCAN) used 13 vCPU-hours.", "A calculation may also rest on runs that weren't added for it."]}}